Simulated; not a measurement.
{"formula": "Mg2Co2P", "space_group": "P4/mbm", "property": "relaxed structure and formation energy", "method": {"name": "r²SCAN", "program": "dft", "known_error": "On magnetic metals in our tests, it missed measured formation enthalpies by 0.08 eV per atom and volumes by 2% on average. Its competing phases and elements may have used any of our builds. Put on one zero, their energies agreed within 0.13 meV per atom in nine of ten, but about one magnetic run in fifty ended in another state."}, "notes": ["A learned potential took the relaxation's first steps, and DFT finished it. No distortion of lower symmetry was looked for, except any that an order of spins or orbitals brings, so the crystal may be unstable against one.", "The hull is built from a list of measured and predicted phases of these elements, in the same method. Most of those were relaxed by a learned potential and then loosely by DFT, which in a few left the potential's cell as it was.", "In our tests the cohesive energies of 22 transition metals missed by 0.4 eV per atom on average, and a compound carries its elements' errors in proportion.", "The states at the Fermi level are averaged over about 0.1 eV.", "The formation energy is relative to hcp Mg, ferromagnetic fcc Co (lower in r²SCAN than its usual form) and black P (measured enthalpies usually start from red P or else from white P, which lies higher).", "Our list of phases has no other structure of this formula, so none was compared.", "r²SCAN puts the magnetic metals Cr, Fe and Co too low in energy beside many of their compounds, so one that has been made can seem unstable, most of all where that element is among its competing phases. In our tests, the formation energies of CoSb, Co₂P, Zr₂Co, HfCo₂, FeGe, FeSi and Cr₃Si lay about 0.1 to 0.2 eV per atom above measured ones, but those of Pt's alloys with Cr or Fe (CrPt₃, FePt, FePt₃ and Fe₃Pt) lay about as far below.", "r²SCAN can give a metal moments that are too large, or that the real one lacks, and can choose the wrong order."], "structure": {"cell": {"a": 5.761, "c": 4.198}, "sites": [["Mg", "4g", 0.1688, 0.6688, 0], ["Co", "4h", 0.3559, 0.8559, 0.5], ["P", "2b", 0, 0, 0.5]], "relaxed_in": "r²SCAN", "before_relaxation": {"source": "a calculated one from the Alexandria database", "space_group": "P4/mbm", "cell": {"a": 5.74, "c": 4.25}, "sites": [["Mg", "4g", 0.1677, 0.6677, 0], ["Co", "4h", 0.3489, 0.8489, 0.5], ["P", "2b", 0, 0, 0.5]]}}, "values": {"formation_energy_eV_per_atom": -0.204, "energy_above_hull_meV_per_atom": 208, "cohesive_energy_eV_per_atom": 3.46, "band_gap_eV": 0.0, "states_at_fermi_level_per_eV_per_atom": 0.25, "unenhanced_sommerfeld_coefficient_mJ_per_K2_per_mol_of_atoms": 0.58, "density_g_per_cm3": 4.71, "volume_Å3_per_atom": 13.93, "magnetic_order": "antiferromagnetic", "kind_of_order_is_decided_in_this_method": true, "net_moment_μB_per_formula_unit": 0.0, "dimensions_of_bonding": 3, "is_polar": false, "nearest_neighbours_Å": {"Co–P": 2.21, "Mg–Co": 2.59}, "neighbours": {"Mg": "6 Co (2 at 2.59 and 4 at 2.77 Å), 5 Mg (1 at 2.75 and 4 at 3.03 Å) and 4 P at 3.00 Å", "Co": "2 P at 2.21 Å, 1 Co at 2.35 Å and 6 Mg (2 at 2.59 and 4 at 2.77 Å)", "P": "4 Co at 2.21 Å and 8 Mg at 3.00 Å [distorted PCo₄Mg₈ cuboctahedron]"}, "lowest_mixture_of_other_formulas": [{"formula": "Mg3P2", "space_group": "Ia-3", "share_of_atoms": 0.5, "formation_energy_eV_per_atom": -0.824, "structure_is_from": "the Materials Project"}, {"formula": "Co", "share_of_atoms": 0.4}, {"formula": "Mg", "share_of_atoms": 0.1}], "energy_above_that_mixture_meV_per_atom": 208}, "notes_on_the_results": {"notes": ["Through its 4 P, Mg shares edges with 8 Mg, and corners with 12 Mg (Mg–P–Mg 119 to 180°). That count leaves out Co.", "It has no gap, as the valence and conduction bands overlap, by at least 0.47 eV."]}, "run_times": {"relaxation_and_ground_state": ["The learned potential PET-OMat, first guess at the structure, which DFT may not use (10 atoms): 9 s on 4 vCPUs (Intel Xeon).", "r²SCAN single point, 8 runs (10 atoms): from 11 s (72 k-points, spin-polarised) to 64 s (300 k-points, spin-polarised, light settings) on 4 vCPUs (Intel Xeon), summing to 3.9 min.", "r²SCAN single point, 8 runs (20 atoms, spin-polarised): from 8 s (150 k-points, light settings) to 26 s (288 k-points) on 16 vCPUs, summing to 1.8 min.", "r²SCAN relaxation, 3 runs (spin-polarised): from 13 s (10 atoms, 300 k-points, 6 steps) to 71 s (20 atoms, 192 k-points, 6 steps) on 16 vCPUs, summing to 2.2 min.", "r²SCAN single point (10 atoms, 300 k-points, spin-polarised, light settings): 3.4 min on 4 vCPUs (Intel Xeon).", "r²SCAN single point with band energies, 4 runs (20 atoms, 288 k-points, spin-polarised): from 15 s (bands at 27 k-points) to 74 s (bands at 271 k-points) on 16 vCPUs, summing to 2.9 min.", "Together these used 2.4 vCPU-hours."]}}